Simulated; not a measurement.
{"formula": "C44H30N4", "space_group": "P-1", "property": "refractive index and optical absorption", "method": {"name": "r²SCAN+rVV10 by independent particles, moved to HSE06's gap, without excitons, local fields, phonons or spin–orbit coupling", "program": "dft", "known_error": "In our tests on three crystals of molecules or rare-gas atoms the refractive index was 6 to 9% too high, partly because their relaxed cells are denser than the measured ones."}, "notes": ["Local fields, which are strong in a molecule or a molecular ion, would lower the index most along its bonds, and can halve the birefringence.", "The onsets rest on HSE06's gap, which is too narrow in such crystals, and leave out excitons, which lower a real edge and so take back much of that error, or reverse it. In our two tests, that gap lay 0.3 and 0.4 eV above the measured edge of absorption.", "Coordinates of k are in the reciprocal axes of the conventional cell."], "caution": "Some of these results are doubtful; see the notes after them.", "structure": {"cell": {"a": 6.344, "b": 10.25, "c": 11.969, "alpha": 93.02, "beta": 100.18, "gamma": 101.14}, "sites": [["C", "2i", 0.0238, 0.3078, 0.0559], ["C", "2i", 0.0188, 0.2885, 0.7096], ["C", "2i", 0.0328, 0.8361, 0.5813], ["C", "2i", 0.0481, 0.7621, 0.0509], ["C", "2i", 0.0619, 0.8092, 0.4691], ["C", "2i", 0.1001, 0.2841, 0.6128], ["C", "2i", 0.1079, 0.6171, 0.8998], ["C", "2i", 0.1521, 0.2502, 0.3805], ["C", "2i", 0.1719, 0.3891, 0.3885], ["C", "2i", 0.1621, 0.951, 0.7803], ["C", "2i", 0.1721, 0.9324, 0.6625], ["C", "2i", 0.1909, 0.8043, 0.3132], ["C", "2i", 0.2507, 0.7553, 0.1169], ["C", "2i", 0.311, 0.6114, 0.9634], ["C", "2i", 0.3071, 0.1958, 0.3346], ["C", "2i", 0.3435, 0.4713, 0.3526], ["C", "2i", 0.3271, 0.8268, 0.2322], ["C", "2i", 0.3422, 0.0438, 0.8325], ["C", "2i", 0.381, 0.6789, 0.0714], ["C", "2i", 0.4774, 0.2779, 0.2975], ["C", "2i", 0.4963, 0.4156, 0.3067], ["C", "2i", 0.468, 0.0861, 0.7484], ["H", "2i", 0.0522, 0.1768, 0.9155], ["H", "2i", 0.0499, 0.4324, 0.4218], ["H", "2i", 0.0509, 0.564, 0.8158], ["H", "2i", 0.0377, 0.8959, 0.8201], ["H", "2i", 0.0916, 0.3482, 0.7888], ["H", "2i", 0.182, 0.3029, 0.1057], ["H", "2i", 0.2552, 0.3366, 0.5975], ["H", "2i", 0.2933, 0.0886, 0.3298], ["H", "2i", 0.3554, 0.5786, 0.3597], ["H", "2i", 0.4158, 0.5542, 0.9292], ["H", "2i", 0.389, 0.0775, 0.9219], ["H", "2i", 0.414, 0.0222, 0.5726], ["H", "2i", 0.3696, 0.5209, 0.7217], ["H", "2i", 0.4044, 0.7654, 0.739], ["H", "2i", 0.5381, 0.6727, 0.1219], ["N", "2i", 0.2363, 0.8629, 0.4223], ["N", "2i", 0.3577, 0.0176, 0.6468]], "relaxed_in": "r²SCAN+rVV10", "starting_structure": "a measured one from the Crystallography Open Database"}, "values": {"refractive_index_at_long_wavelengths": 2.18, "electronic_permittivity": 4.88, "refractive_index_at_589_nm": 3.64, "refractive_index_at_589_nm_by_polarisation": {"at 40° from b": 1.7, "at 45° from a": 3.31, "at 24° from c": 5.85}, "birefringence_at_long_wavelengths": 0.758, "birefringence_at_589_nm": 4.152, "abbe_number": null, "onset_of_direct_absorption_at_1_per_μm_eV": 1.99, "onset_above_band_gap_eV": 0.03, "onset_of_direct_absorption_at_10_per_μm_eV": 2.02, "direct_absorption_at_589_nm_per_μm": 34, "efficiency_of_an_ideal_solar_cell_0.5_μm_thick_by_direct_absorption_percent": 18.6}, "ground_state": {"method": "r²SCAN+rVV10", "program": "dft", "energy_above_hull_meV_per_atom": 196, "magnetic_order": "none"}, "notes_on_the_results": {"notes": ["Every transition is moved up by 0.36 eV, which makes the least direct gap 1.99 eV, as in HSE06. The band gap in HSE06 is 1.97 eV, and without phonons nothing is absorbed between the two.", "The transition across r²SCAN+rVV10's least direct gap, at the zone-boundary point k = (0.5, 0, −0.5), is allowed: its Kane energy 2|p|²/m is 1.03 eV, as a mean over polarisations.", "Some polarisation reaches 1 per μm at 1.99 eV, but from 2.80 to 3.19 eV none does, and only at 3.28 eV do they all. The first polarisation lies at 32° from a and the last at 28° from b, 89° apart. In between, the strongest absorption falls back to 0.00 per μm, at 2.88 eV.", "Up to 9 eV, the mean ε₂, smoothed by 0.1 eV, has 5 peaks, of which the lowest in energy and the most prominent are 10 at 2.1 eV, 9.7 at 2.6 eV, 1.0 at 3.4 eV and 6.0 at 5.6 eV.", "Light of 589 nm lies above the direct gap, so the index there is the real part of a complex one, which we haven't tested and which can change fast with the wavelength. The mean index rises by 0.2879 from 656 to 486 nm, for an Abbe number of 9.1, which doesn't count, since the crystal absorbs at or near those wavelengths.", "The mean indices, the absorption, its onsets and the efficiency are from n and k averaged over the three principal polarisations, whose permittivities are the eigenvalues of the complex tensor. The electronic permittivity is the mean of those eigenvalues in the static limit, and so needn't be the mean index squared. At 589 nm the three polarisations have indices of 1.74, 3.33 and 5.85, and coefficients 4πk/λ of 0.43, 43 and 59 per μm. The principal polarisations aren't all linear here, so their indices differ from those of linear ones, which give the birefringence. The onsets that are given for single polarisations are for linear ones, which needn't be these. Where the polarisations differ much, a real film or powder can be far from their mean, depending on its grains' size and orientation.", "Sunlight (AM1.5G) offers 15.4 mA/cm² above the band gap of 1.97 eV, of which a film 500 nm thick on a mirror, with no reflection at its front, absorbs 12.2. With only the radiative loss of a perfect absorber with that gap, a film's efficiency would be 18.6%.", "At photon energies where a polarisation has a negative ε₁ and an ε₂ under 0.05, it reflects light and hardly absorbs it, so its k counts as zero in the absorption, the onsets and the efficiency. That holds for a uniform film, and for these smeared lines, which have no far tails. Lines with tails could absorb much of that light, and so could a film of very fine grains, unless all three ε₁ are negative. Counting that k would raise the efficiency from 18.6 to 21.0%.", "The remaining notes are on the crystal's structure and ground state.", "Its volume ends 6% smaller than in the measured structure from which it began. The calculation leaves out thermal and zero-point expansion.", "In our tests on crystals of molecules, so narrow a gap in r²SCAN+rVV10 was typically 25 to 40% narrower than HSE06's, which may itself be too narrow."]}, "run_times": {"this_property": ["HSE06 single point with band energies (78 atoms, 12 k-points, bands at 4 k-points): 46 s on 32 vCPUs (Intel Xeon).", "r²SCAN+rVV10 single point with independent-particle optics (78 atoms, 24 k-points, 12-point k-mesh for the optics, 297 bands, k·p interpolation between the k-points): 72 s on 16 vCPUs (Intel Xeon).", "r²SCAN+rVV10 single point with independent-particle optics (78 atoms, 24 k-points, 1 k-point for the optics, 100 empty bands): 60 s on 16 vCPUs (Intel Xeon).", "Together these used 60 vCPU-minutes."]}}